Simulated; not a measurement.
{"formula": "Cd3Se2S", "space_group": "Cc", "property": "surface energy and band edges", "of": {"face": "(0 1 0)", "terminations": ["Cd2Se2, with Cd2SeS at 2.15 Å beneath it as cut", "Cd2SeS, with Cd2SeS at 2.09 Å beneath it as cut"]}, "method": {"name": "r²SCAN+rVV10 on a slab, with HSE06 for the band edges that are marked so", "program": "dft", "known_error": "In our tests on ten faces, ionisation energies were on average 0.4 eV off in HSE06 and 0.8 in r²SCAN, and up to 1.1 and 1.7 too low (MgO), and seven faces' affinities 0.3 and 0.4 eV off on average, and up to 0.9 and 1.2; the surface energy is untested."}, "notes": ["The cut breaks 5.9 Cd–Se (2.64 Å) and 2.0 Cd–S (2.54 Å) bonds per nm², for the two new faces together.", "The slab's two sides differ, so its energy and stress are their means, and any pair of numbers is in the order of the terminations.", "The slab is bare and stoichiometric. A learned potential (PET-OMat) chose its cut and starting positions, from which r²SCAN+rVV10 relaxed it, with its middle held. A reconstruction may have been missed.", "The remaining notes are on the crystal's structure and ground state.", "The gap in r²SCAN+rVV10 is typically 20 to 30% too narrow, by our tests."], "structure": {"cell": {"a": 7.366, "b": 12.766, "c": 7.362, "beta": 109.42}, "sites": [["Cd", "4a", 0, 0.0779, 0], ["Cd", "4a", 0.0025, 0.2439, 0.5121], ["Cd", "4a", 0.0154, 0.4163, 0.0131], ["Se", "4a", 0.3802, 0.084, 0.1332], ["Se", "4a", 0.3814, 0.2524, 0.6327], ["S", "4a", 0.3809, 0.4185, 0.1338]], "relaxed_in": "r²SCAN+rVV10", "starting_structure": "a calculated one from the Alexandria database", "slab": {"atoms": 36, "thickness_A": 19.1, "surface_cell": {"a": 7.36, "b": 7.37, "gamma": 109.4}}}, "values": {"mean_surface_energy_J_per_m2": 0.5, "ionisation_energy_eV": [6.1, 6.1], "electron_affinity_eV": [4.94, 4.95], "ionisation_energy_hse06_eV": [6.39, 6.4], "electron_affinity_hse06_eV": [4.7, 4.71], "mean_tensile_surface_stress_averaged_over_directions_N_per_m": 0.3, "outer_atoms_move_out_from_slab_middle_A": [{"Cd": -0.51, "Se": 0.22}, {"Cd": -0.48, "S": 0.12, "Se": 0.23}]}, "ground_state": {"method": "r²SCAN+rVV10", "program": "dft", "energy_above_hull_meV_per_atom": 3, "magnetic_order": "none"}, "notes_on_the_results": {"notes": ["Another cut of this face gives 0.52 J/m²."]}, "run_times": {"this_property": ["The learned potential PET-OMat, first guess at the structure, which DFT may not use (12 atoms): 11 s on 4 vCPUs (AMD EPYC).", "The learned potential PET-OMat, screening and relaxations of candidate slabs, 3 runs (at most 128 atoms): from 39 s (1 face) to 3.6 min (15 faces) on 16 vCPUs (Intel Xeon), summing to 5.4 min.", "r²SCAN+rVV10 single point, 18 runs: from 16 s (24 atoms, 9 k-points, cell with vacuum) to 6.9 min (72 atoms, 40 k-points, cell with vacuum) on 16 vCPUs (AMD EPYC), summing to 29 min.", "r²SCAN+rVV10 single point, 6 runs: from 17 s (12 atoms, 36 k-points) to 40 s (24 atoms, 9 k-points, cell with vacuum) on 4 vCPUs (AMD EPYC), summing to 3.0 min.", "r²SCAN+rVV10 relaxation in a fixed cell, 9 runs (cell with vacuum): from 34 s (24 atoms, 9 k-points, 5 steps) to 2.5 min (96 atoms, 4 k-points, 4 steps) on 16 vCPUs, summing to 12 min.", "r²SCAN+rVV10 single point with band energies, 3 runs (cell with vacuum): from 80 s (36 atoms, 9 k-points, bands at 20 k-points) to 6.5 min (96 atoms, 4 k-points, bands at 14 k-points) on 16 vCPUs, summing to 10 min.", "r²SCAN+rVV10 single point with band energies, 2 runs (12 atoms, bands at 1 k-point): 21 s (3×3×3 k-mesh) and 36 s (60 k-points) on 4 vCPUs (AMD EPYC).", "HSE06 single point with band energies (12 atoms, 60 k-points, bands at 1 k-point): 47 s on 16 vCPUs (AMD EPYC).", "HSE06 single point, 4 runs (cell with vacuum): from 5.3 min (24 atoms, 4 k-points) to 13 min (24 atoms, 9 k-points) on 16 vCPUs (AMD EPYC), summing to 30 min.", "Together these used 23 vCPU-hours.", "These runs were for 5 cuts of its faces together."]}}